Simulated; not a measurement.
{"step": "CH3NH2* → CH2NH2* + H*", "face": "Mo₅Si₃(110)", "about": "Part of a network of reactions for the thermal atomic layer deposition of Mo5Si3 on itself. The slab was cut from the crystal at rev-vdW-DF2's lattice (a = 9.661, c = 4.905 Å), and is 6.8 Å thick, with its lowest 39% of atoms held and Si outermost. In rev-vdW-DF2 it had the lowest surface energy of 18 endings of 3 low-index faces that aren't polar, each in its smallest cell, at chemical potentials midway between those of the film's equilibria with its two neighbouring solids. In rev-vdW-DF2's tests of this slab with Cl, CO and an adatom, a finer k-mesh than the energies' moved an energy of adsorption by up to 0.01 eV (0.7%), a wider cell (where the site was the same) by 0.010 eV (0.5%), and more held layers by 0.11 eV (5.8%), where the percentages are of those energies' mean size.", "method": "Plane-wave PAW DFT in our DFT code. rev-vdW-DF2 made the structures and vibrations, from starts that learned potentials proposed, and r²SCAN+rVV10, optB88-vdW and RPBE are single points on those structures. optB88-vdW is close kin to rev-vdW-DF2, so their agreement shows little, and RPBE has no dispersion, so it binds large fragments too weakly. A star marks what is adsorbed. Each fragment is alone in its cell on a clean face, where a film that grows is crowded and rough. Energies are electronic, with no zero-point energy unless they say so. The slab is Mo30Si24, with its lowest 21 atoms held, in a cell of 1.01 nm² by 25 Å, with a dipole correction. Its k-mesh is 2×2 shifted for structures and 3×3 for energies, which are extrapolated from a Gaussian smearing of 0.2 eV. Each energy had a search for lower electronic states. rev-vdW-DF2's also tested for a magnet, and the other methods have spin only where it found one. Wavenumbers are with the slab held still, so by the reduced mass the stretch of a bond to one of its atoms is too low, by up to about half where that atom is much the lighter. Reactants and products are each at their lowest found, and apart, from runs that aren't among those timed here. Free molecules and solids were relaxed in rev-vdW-DF2 too, in cells and meshes of their own, and each method has one cutoff for them and the slab. Atoms count as bonded within 1.22 times the sum of their covalent radii plus 0.1 Å, and hollows of different stacking aren't told apart.", "search": "The learned potential PET-MAD began 18 scans and 40 guesses with the bonds half made, and refined the lowest, which it also tried at 24 other places. Another learned potential climbed from 32 copies of the lowest tops. DFT tried 2 of the lowest paths, and a lower one may exist. Moves between sites and conformers are taken to be faster than the step. One calculator jumped between all these structures, which is the likely cause of any warning on its trajectory's energy.", "known_errors": ["Against 15 barriers of small molecules on Ru, Rh, Ir and NiAl, derived from measurements (three are those of functionals that match molecular beams, one of them RPBE), the mean absolute error was 0.41 eV (46% of the mean size) in rev-vdW-DF2, 0.50 (55%) in r²SCAN+rVV10, 0.35 (39%) in optB88-vdW and 0.16 (18%) in RPBE. On average rev-vdW-DF2 put the 7 from the gas 0.56 eV (77%) too low, the 5 splittings on the surface 0.29 eV (31%) too low and the 3 recombinations 0.28 eV (22%) too high. In rev-vdW-DF2, 29 differences between them of over 0.2 eV (0.87 on average) were 58% off, and 86% had the right sign. So rev-vdW-DF2 missed our pass mark (0.2 eV and 25%, with differences under 50% off and 85% right in sign). RPBE met it. Trends between faces are barely tested. No measured case had a halogen, a precursor or a large ligand, or was on Mo or a silicide.", "A random 162 steps were searched again on PET-MAD alone, about three times as hard and from another seed. In rev-vdW-DF2 its top was over 0.1 eV lower (about 14% of a typical barrier) in 24, and that much higher in 11. Only 10 of the lower ones were converged saddles that lead to the products, and those were at most 0.5 eV lower.", "As a test of the program alone, VASP made r²SCAN+rVV10 single points on the same structures for 1099 steps of smaller fragments without spin. Its barriers differed from our DFT code's by a mean 0.004 eV (0.6% of their mean size), and by at most 0.03."], "outcome": "The top is a saddle that was converged on DFT's forces, with a negative curvature along its mode. DFT relaxations from its two sides gave the structures before and after it. Those could stop at 0.05 eV/Å, so either may be a shelf and no true minimum.", "top_above_the_reactants_eV": {"rev-vdW-DF2": 0.91, "r²SCAN+rVV10": 0.96, "optB88-vdW": 1.0, "RPBE": 1.1, "range": "0.19 eV, 19% of their mean size (0.09 eV without RPBE)"}, "top_above_the_free_molecule_eV": {"rev-vdW-DF2": -0.18, "r²SCAN+rVV10": -0.22, "optB88-vdW": -0.11, "RPBE": 0.69, "range": "0.91 eV, 303% of their mean size (0.11 eV without RPBE)", "signs": "differ, but only by RPBE's"}, "reaction_energy_eV": {"rev-vdW-DF2": -0.19, "r²SCAN+rVV10": -0.18, "optB88-vdW": -0.15, "RPBE": 0.01, "range": "0.20 eV, 151% of their mean size (0.04 eV without RPBE)", "signs": "too near zero to tell"}, "rates": {"about": "By transition-state theory, at kT/h over the highest in free energy of the top and the two sides, with no tunnelling, diffusion or count of equivalent paths. Where two fragments meet, a constant is per site, and is to be multiplied by both coverages. The adsorbate's atoms vibrate harmonically on a rigid slab, with imaginary modes and those under 50 cm⁻¹ raised to that, which understates the entropy of what is loosely bound.", "°C": [200, 300, 400], "forward": {"rev-vdW-DF2_zero_point_change_to_the_top_eV": -0.15, "rev-vdW-DF2_prefactor_over_the_top_at_300_°C_per_s": "7.2e+11", "log10_rate_constant_per_s": {"rev-vdW-DF2": [3.7, 5.2, 6.2], "r²SCAN+rVV10": [3.2, 4.8, 5.8], "optB88-vdW": [2.8, 4.4, 5.5], "RPBE": [1.7, 3.5, 4.8], "range": [2.0, 1.7, 1.4], "range_without_RPBE": [0.9, 0.8, 0.7]}}, "backward": {"rev-vdW-DF2_zero_point_change_to_the_top_eV": -0.02, "rev-vdW-DF2_prefactor_over_the_top_at_300_°C_per_s": "2.9e+12", "log10_rate_constant_per_s": {"rev-vdW-DF2": [1.0, 3.0, 4.4], "r²SCAN+rVV10": [0.5, 2.7, 4.1], "optB88-vdW": [0.4, 2.5, 4.0], "RPBE": [1.1, 3.1, 4.5], "range": [0.7, 0.6, 0.5], "range_without_RPBE": [0.6, 0.5, 0.4]}}, "from_the_gas": {"about": "Of an ideal gas that is trapped at every collision, and then either leaves or takes this step, on 15 sites a nm².", "collisions_per_site_and_s_at_10_Pa": [14000.0, 13000.0, 12000.0], "log10_chance_per_collision": {"rev-vdW-DF2": [-2.3, -2.7, -2.9], "r²SCAN+rVV10": [-1.9, -2.4, -2.6], "optB88-vdW": [-3.0, -3.3, -3.4], "RPBE": [-11.6, -10.3, -9.4], "range": [9.7, 7.9, 6.8], "range_without_RPBE": [1.1, 0.9, 0.8]}}}, "in_rev-vdW-DF2": {"apart": {"CH3NH2*": "N to 1 Mo", "CH2NH2*": "C to 1 Mo; N to 1 Mo", "H*": "H to 2 Mo"}, "along_the_path": {"before": {"eV_against_the_top_on_the_structures_mesh": -0.86, "parting_C1–H2_Å": 1.1, "bonded": "N to 1 Mo"}, "top": {"eV_against_the_top_on_the_structures_mesh": 0.0, "parting_C1–H2_Å": 1.58, "bonded": "C to 1 Mo; H to 1 Mo; N to 1 Mo"}, "after": {"eV_against_the_top_on_the_structures_mesh": -0.27, "parting_C1–H2_Å": 2.24, "bonded": "C to 1 Mo; H to 1 Mo and 1 Si; N to 1 Mo"}}, "at_the_top": {"bonds_to_the_slab_Å": {"C1–Mo(s)": [2.36], "H2–Mo(s)": [1.78], "N5–Mo(s)": [2.25]}, "own_bonds_Å": {"C1–H3": 1.1, "C1–H4": 1.1, "C1–N5": 1.47, "N5–H6": 1.03, "N5–H7": 1.03}, "bader_charge_e": -0.27, "bader_charges_e": {"C1": 0.09, "H2": -0.12, "H3": 0.04, "H4": 0.02, "N5": -1.03, "H6": 0.37, "H7": 0.38}, "work_function_eV": {"clean": 4.92, "with_it": 4.12}, "d_band_centre_of_the_bonded_atoms_when_clean_eV": -0.32, "largest_move_of_a_slab_atom_Å": 0.2, "wavenumbers_cm-1": "959i 124 175 242 366 442 570 647 734 987 1008 1036 1190 1263 1409 1548 1719 2917 3012 3288 3381", "structure_Å": "C1 0.00 0.00 1.42; H2 0.02 1.42 0.74; H3 0.87 -0.66 1.52; H4 -0.03 0.65 2.32; N5 -1.22 -0.81 1.30; H6 -1.20 -1.65 1.90; H7 -2.05 -0.27 1.58; Mo(s) 0.37 0.64 -0.82; Mo(s) -1.53 -1.38 -0.85"}}, "notes": ["No barrier was sought between the gas and its adsorbed state."], "run_times": ["a search for a fragment's poses with the learned potential PET-MAD (61 atoms): 121 s on 16 vCPUs (AMD EPYC).", "a search for a step's saddles with the learned potential PET-MAD (61 atoms): 745 s on 16 vCPUs (AMD EPYC).", "rev-vdW-DF2 search for a saddle and its ends in our DFT code, with the learned potential PET-MAD choosing the steps (61 atoms): 716 s on 16 vCPUs (Intel Xeon).", "rev-vdW-DF2 relaxation of a slab in our DFT code (54 atoms): 20 s on 16 vCPUs (AMD EPYC).", "rev-vdW-DF2 single point on a slab in our DFT code, with a search for lower electronic states, 3 runs (54 to 61 atoms): 17 to 513 s each on 16 vCPUs (AMD EPYC, Intel Xeon).", "r²SCAN+rVV10 single point on a slab in our DFT code, with a search for lower electronic states, 2 runs (54 to 61 atoms): 51 to 102 s each on 16 vCPUs (AMD EPYC).", "optB88-vdW single point on a slab in our DFT code, with a search for lower electronic states, 2 runs (54 to 61 atoms): 41 to 43 s each on 16 vCPUs (AMD EPYC, Intel Xeon).", "RPBE single point on a slab in our DFT code, with a search for lower electronic states, 2 runs (54 to 61 atoms): 22 to 41 s each on 16 vCPUs (AMD EPYC, Intel Xeon).", "searches for saddles and their ends with a learned potential, and not DFT (61 atoms): 38 s on one shared H100.", "rev-vdW-DF2 force constants of an adsorbate by finite differences in our DFT code, 2 runs (61 atoms): 162 to 306 s each on 16 vCPUs (AMD EPYC, Intel Xeon)."]}